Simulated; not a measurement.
{"formula": "Co(C4H6N8)(N3)2", "space_group": "P-1", "property": "surface energy and band edges", "of": {"face": "(0 1 -1)", "termination": "HN3, with CHN3 at 1.06 Å beneath it as cut"}, "method": {"name": "r²SCAN+rVV10 on a slab, with HSE06 for the band edges that are marked so", "program": "dft", "known_error": "Magnets with a gap are untested, and on ten faces of other crystals ionisation energies were on average 0.8 eV too low in r²SCAN and 0.4 eV off in HSE06, and up to 1.7 and 1.1 too low."}, "notes": ["The slab was started in the crystal's magnetic order, and no other was tried at the face.", "The band edges are the crystal's own, and leave out the face's states in the gap.", "Layers, chains or molecules can stay where the learned potential left them, with forces under the limit, so the outer atoms' moves are unsure.", "The moments are sizes, for each element's outermost atoms, however deep those lie. Each is within a sphere whose radius is about 0.4 of its atom's shortest bond, so a change in that bond at the face changes the value by that alone.", "The cut breaks no bond between nearest neighbours.", "The slab's atoms weren't shaken in DFT, so any distortion that orders the orbitals at the face may have been missed. In our tests with a U on six faces whose ions have a choice of orbitals, shaking lowered two surface energies, by 12 and 23%.", "The slab is bare and stoichiometric. A learned potential (PET-OMat) chose its cut and starting positions, from which r²SCAN+rVV10 relaxed it, with its middle held. A reconstruction may have been missed.", "The remaining notes are on the crystal's structure and ground state.", "r²SCAN makes azides too stable beside N₂. So an azide can seem stable though the real one would release energy by giving off N₂.", "Without a U, the gap in r²SCAN+rVV10 of a compound with moments on an open d shell can be several times too narrow.", "r²SCAN+rVV10 can choose the wrong magnetic order, or give one to a crystal that really has none."], "values": {"surface_energy_J_per_m2": 0.19, "cleavage_energy_meV_per_A2": 24.3, "ionisation_energy_eV": 5.03, "electron_affinity_eV": 3.74, "ionisation_energy_hse06_eV": 6.05, "electron_affinity_hse06_eV": 2.56, "gap_at_face_eV": 1.01, "filled_surface_states_above_valence_top_eV": 0.28, "tensile_surface_stress_averaged_over_directions_N_per_m": 0.1, "outer_atoms_move_out_from_slab_middle_A": {"N": -0.07, "H": 0.1}, "moment_within_spheres_of_topmost_atoms_μB": {"Co": 2.45}, "their_moment_within_spheres_in_the_crystal_μB": {"Co": 2.46}}, "structure": {"cell": {"a": 5.238, "b": 5.933, "c": 8.521, "alpha": 70.73, "beta": 89.6, "gamma": 83.48}, "sites": [["Co", "1a", 0, 0, 0], ["C", "2i", 0.069, 0.3762, 0.5089], ["C", "2i", 0.0856, 0.2375, 0.2589], ["N", "2i", 0.0323, 0.7094, 0.6165], ["N", "2i", 0.0853, 0.8356, 0.8206], ["N", "2i", 0.2704, 0.2469, 0.8979], ["N", "2i", 0.2805, 0.7467, 0.6204], ["N", "2i", 0.292, 0.7667, 0.1642], ["N", "2i", 0.3096, 0.8221, 0.7439], ["N", "2i", 0.4892, 0.2354, 0.8692], ["H", "2i", 0.0376, 0.2512, 0.6314], ["H", "2i", 0.2742, 0.3823, 0.4891], ["H", "2i", 0.2866, 0.2457, 0.2315]], "relaxed_in": "r²SCAN+rVV10", "starting_structure": "a measured one from the Crystallography Open Database", "slab": {"atoms": 250, "thickness_A": 20.0, "surface_cell": {"a": 10.48, "b": 12.69, "gamma": 110.8}}}, "ground_state": {"method": "r²SCAN+rVV10", "program": "dft", "energy_above_hull_meV_per_atom": 369, "magnetic_order": "antiferromagnetic"}, "notes_on_the_results": {"notes": ["The remaining notes are on the crystal's structure and ground state.", "Its volume ends 6% smaller than in the measured structure from which it began. The calculation leaves out thermal and zero-point expansion."]}, "run_times": {"this_property": ["The learned potential PET-OMat, first guess at the structure, which DFT may not use (50 atoms): 27 s on 4 vCPUs (AMD EPYC).", "The learned potential PET-OMat, screening and relaxations of candidate slabs, 6 runs: from 11 s (at most 96 atoms) to 30 min (at most 200 atoms, 13 faces) on 16 vCPUs (AMD EPYC), summing to 57 min.", "r²SCAN+rVV10 relaxation in a fixed cell, 6 runs (spin-polarised, cell with vacuum): from 3.6 min (150 atoms, 4 k-points, 8 steps) to 6.5 min (100 atoms, 6 k-points, 22 steps) on 16 vCPUs (AMD EPYC), summing to 30 min.", "r²SCAN+rVV10 single point, 14 runs (spin-polarised): from 20 s (50 atoms, 28 k-points) to 4.8 min (250 atoms, 4 k-points, cell with vacuum) on 16 vCPUs (AMD EPYC), summing to 25 min.", "r²SCAN+rVV10 single point with band energies, 4 runs (spin-polarised): from 18 s (50 atoms, 18 k-points, bands at 1 k-point) to 5.8 min (250 atoms, 4 k-points, bands at 14 k-points, cell with vacuum) on 16 vCPUs (AMD EPYC), summing to 15 min.", "HSE06 single point with band energies (50 atoms, 18 k-points, bands at 4 k-points, spin-polarised): 2.5 min on 16 vCPUs (AMD EPYC).", "HSE06 single point, 3 runs (spin-polarised, cell with vacuum): from 4.1 min (100 atoms, 4 k-points) to 8.0 min (150 atoms, 2 k-points) on 16 vCPUs, summing to 19 min.", "Together these used 40 vCPU-hours.", "These runs were for 3 cuts of its faces together."]}}